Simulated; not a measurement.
{"material": "amorphous NbYO₄ on GaN", "family": "amorphous insulators on GaN and silicon carbide", "design": {"channel": "GaN", "host": "Y", "guest": "Nb", "share": 0.5, "nitrogen": 0}, "what": "one periodic stack of amorphous NbYO₄ and GaN(0001), with two interfaces", "formula": "Ga120Nb17Y17H18N120O77", "method": "Quenched from the melt with the learned potential PET-MAD, and partly relaxed in r²SCAN with the channel's inner planes held. The barriers use this stack's line-up, HSE06 edges for the channel, and dielectric-dependent PBE0 edges for the vibrating glass. The channel is two mirrored halves, whose backs are capped with hydrogen and face each other across a gap.", "check_against_measurements": {"summary": "Barriers for holes were compared with 18 photoemission values from three groups, mostly of simple oxides on GaN. A change of insulator within one group's values was 0.63 eV off, against 1.03 eV for predicting no change, but among the metal oxides alone it was hardly better than predicting no change. Barriers for electrons failed the same check (1.6 eV off, no better than no change), and oxynitrides, the interface's own dipole and the other properties are unchecked.", "properties": {"barrier for holes": {"bar": "missed, with an error in a change of 0.63 eV, where 0.5 was allowed and predicting no change gives 1.03", "least_change_taken_as_resolved": "0.65 eV"}}, "failed": {"barrier for electrons": "an error in a change of 1.63 eV, against a bar of 0.50 and 1.60 for predicting no change"}}, "known_limit": "Against 12 measured cases on GaN and SiC, ten of this method's conduction edges were within about 0.8 eV, as often high as low. MgO's was about 3 eV too low, and that of an oxide of Al and Ti 1.5 eV too high. So a change in the barrier for electrons between insulators was no better than predicting none.", "caveats": ["By our own rule, a cell is partly crystallised if its cations' strongest Bragg peak is over half a perfect crystal's. Glassy ones have 0.15 to 0.4 of it, and some lie between.", "The hybrid's gaps of these glasses can miss those of real films by about 2 eV either way. Silica's is 9.9 eV against a measured 8.9 (Afanas'ev and Stesmans, 2000), and MgO's barriers on GaN are 2.3 eV for holes and 0.1 for electrons, against a measured 1.2 and 2.8 (Supardan and colleagues, 2019)."], "quench_ps": 13.8, "partly_crystallised": false, "strongest_bragg_peak_of_the_cations": 0.258, "barriers_ev": {"electrons": 1.219, "holes": 1.077}, "r2scan_gap_at_one_k_point_ev": 2.314, "largest_force_left_ev_angstrom": 0.163, "structure_from_learned_potential": {"lattice_angstrom": [[9.567, 5.524, 0.0], [-9.567, 5.524, 0.0], [0.0, 0.0, 45.91]], "sites_fractional": [["Ga", 0.0085, 0.499, 0.6136], ["Ga", 0.1702, 0.84, 0.6135], ["Ga", 0.997, 0.9982, 0.6092], ["Ga", 0.1703, 0.3242, 0.6131], ["Ga", 0.3307, 0.6676, 0.6115], ["Ga", 0.3417, 0.1674, 0.611], ["Ga", 0.5028, 0.4974, 0.6127], ["Ga", 0.6678, 0.8367, 0.6092], ["Ga", 0.5055, 0.9991, 0.6117], ["Ga", 0.6699, 0.3295, 0.6132], ["Ga", 0.8353, 0.6659, 0.6039], ["Ga", 0.8376, 0.1664, 0.612], ["N", 0.1651, 0.6702, 0.5978], ["N", 0.3388, 0.9994, 0.5978], ["N", 0.1702, 0.1598, 0.5967], ["N", 0.3349, 0.4978, 0.5989], ["N", 0.4997, 0.8316, 0.5965], ["N", 0.5078, 0.3357, 0.5976], ["N", 0.6675, 0.6665, 0.5972], ["N", 0.8338, 0.0013, 0.5959], ["N", 0.6721, 0.1682, 0.5973], ["N", 0.8372, 0.4978, 0.5993], ["N", 0.0017, 0.8331, 0.5966], ["N", 0.0052, 0.3321, 0.5982], ["Ga", 0.1663, 0.6673, 0.5553], ["Ga", 0.3341, 0.9997, 0.5551], ["Ga", 0.1677, 0.1667, 0.5545], ["Ga", 0.333, 0.4994, 0.5556], ["Ga", 0.4991, 0.8333, 0.5544], ["Ga", 0.5012, 0.3337, 0.555], ["Ga", 0.6648, 0.6663, 0.5538], ["Ga", 0.8334, 0.001, 0.5539], ["Ga", 0.6674, 0.1666, 0.555], ["Ga", 0.8339, 0.4971, 0.5547], ["Ga", 0.0025, 0.835, 0.5537], ["Ga", 0.0009, 0.3329, 0.5555], ["N", 0.0, 0.5, 0.5406], ["N", 0.1667, 0.8333, 0.5406], ["N", 0.0, 0.0, 0.5406], ["N", 0.1667, 0.3333, 0.5406], ["N", 0.3333, 0.6667, 0.5406], ["N", 0.3333, 0.1667, 0.5406], ["N", 0.5, 0.5, 0.5406], ["N", 0.6667, 0.8333, 0.5406], ["N", 0.5, 0.0, 0.5406], ["N", 0.6667, 0.3333, 0.5406], ["N", 0.8333, 0.6667, 0.5406], ["N", 0.8333, 0.1667, 0.5406], ["Ga", 0.0, 0.5, 0.498], ["Ga", 0.1667, 0.8333, 0.498], ["Ga", 0.0, 0.0, 0.498], ["Ga", 0.1667, 0.3333, 0.498], ["Ga", 0.3333, 0.6667, 0.498], ["Ga", 0.3333, 0.1667, 0.498], ["Ga", 0.5, 0.5, 0.498], ["Ga", 0.6667, 0.8333, 0.498], ["Ga", 0.5, 0.0, 0.498], ["Ga", 0.6667, 0.3333, 0.498], ["Ga", 0.8333, 0.6667, 0.498], ["Ga", 0.8333, 0.1667, 0.498], ["N", 0.1667, 0.6667, 0.4841], ["N", 0.3333, 1.0, 0.4841], ["N", 0.1667, 0.1667, 0.4841], ["N", 0.3333, 0.5, 0.4841], ["N", 0.5, 0.8333, 0.4841], ["N", 0.5, 0.3333, 0.4841], ["N", 0.6667, 0.6667, 0.4841], ["N", 0.8333, 1.0, 0.4841], ["N", 0.6667, 0.1667, 0.4841], ["N", 0.8333, 0.5, 0.4841], ["N", 0.0, 0.8333, 0.4841], ["N", 1.0, 0.3333, 0.4841], ["Ga", 0.1667, 0.6667, 0.4414], ["Ga", 0.3333, 1.0, 0.4414], ["Ga", 0.1667, 0.1667, 0.4414], ["Ga", 0.3333, 0.5, 0.4414], ["Ga", 0.5, 0.8333, 0.4414], ["Ga", 0.5, 0.3333, 0.4414], ["Ga", 0.6667, 0.6667, 0.4414], ["Ga", 0.8333, 1.0, 0.4414], ["Ga", 0.6667, 0.1667, 0.4414], ["Ga", 0.8333, 0.5, 0.4414], ["Ga", 0.0, 0.8333, 0.4414], ["Ga", 1.0, 0.3333, 0.4414], ["N", 0.0, 0.5, 0.4275], ["N", 0.1667, 0.8333, 0.4275], ["N", 0.0, 0.0, 0.4275], ["N", 0.1667, 0.3333, 0.4275], ["N", 0.3333, 0.6667, 0.4275], ["N", 0.3333, 0.1667, 0.4275], ["N", 0.5, 0.5, 0.4275], ["N", 0.6667, 0.8333, 0.4275], ["N", 0.5, 0.0, 0.4275], ["N", 0.6667, 0.3333, 0.4275], ["N", 0.8333, 0.6667, 0.4275], ["N", 0.8333, 0.1667, 0.4275], ["Ga", 0.0, 0.5, 0.3849], ["Ga", 0.1667, 0.8333, 0.3849], ["Ga", 0.0, 0.0, 0.3849], ["Ga", 0.1667, 0.3333, 0.3849], ["Ga", 0.3333, 0.6667, 0.3849], ["Ga", 0.3333, 0.1667, 0.3849], ["Ga", 0.5, 0.5, 0.3849], ["Ga", 0.6667, 0.8333, 0.3849], ["Ga", 0.5, 0.0, 0.3849], ["Ga", 0.6667, 0.3333, 0.3849], ["Ga", 0.8333, 0.6667, 0.3849], ["Ga", 0.8333, 0.1667, 0.3849], ["N", 0.1667, 0.6667, 0.3709], ["N", 0.3333, 1.0, 0.3709], ["N", 0.1667, 0.1667, 0.3709], ["N", 0.3333, 0.5, 0.3709], ["N", 0.5, 0.8333, 0.3709], ["N", 0.5, 0.3333, 0.3709], ["N", 0.6667, 0.6667, 0.3709], ["N", 0.8333, 1.0, 0.3709], ["N", 0.6667, 0.1667, 0.3709], ["N", 0.8333, 0.5, 0.3709], ["N", 0.0, 0.8333, 0.3709], ["N", 1.0, 0.3333, 0.3709], ["H", 0.3333, 1.0, 0.3487], ["H", 0.1667, 0.1667, 0.3487], ["H", 0.3333, 0.5, 0.3487], ["H", 0.5, 0.8333, 0.3487], ["H", 0.6667, 0.6667, 0.3487], ["H", 0.6667, 0.1667, 0.3487], ["H", 0.8333, 0.5, 0.3487], ["H", 0.0, 0.8333, 0.3487], ["H", 1.0, 0.3333, 0.3487], ["Ga", 0.9962, 0.4999, 0.9999], ["Ga", 0.1601, 0.8346, 0.0002], ["Ga", 0.9946, 0.0006, 0.0003], ["Ga", 0.1681, 0.341, 0.0004], ["Ga", 0.3323, 0.6692, 0.0024], ["Ga", 0.3312, 0.1678, 0.9946], ["Ga", 0.498, 0.5031, 0.0009], ["Ga", 0.6663, 0.8402, 0.0005], ["Ga", 0.4982, 0.0036, 0.0036], ["Ga", 0.6664, 0.3355, 0.0], ["Ga", 0.8284, 0.6632, 0.0004], ["Ga", 0.8339, 0.1691, 0.9993], ["N", 0.1628, 0.6682, 0.0134], ["N", 0.3272, 0.0026, 0.0134], ["N", 0.1665, 0.1695, 0.0114], ["N", 0.3329, 0.5033, 0.0156], ["N", 0.4986, 0.8359, 0.0157], ["N", 0.4964, 0.3328, 0.0125], ["N", 0.6654, 0.6711, 0.0134], ["N", 0.8324, 0.0041, 0.0148], ["N", 0.6686, 0.1707, 0.0142], ["N", 0.8311, 0.4999, 0.0147], ["N", 0.9934, 0.8332, 0.0146], ["N", 0.9995, 0.3356, 0.0142], ["Ga", 0.1657, 0.6668, 0.0564], ["Ga", 0.3316, 0.0009, 0.0561], ["Ga", 0.1675, 0.1671, 0.0553], ["Ga", 0.3333, 0.5001, 0.0573], ["Ga", 0.5004, 0.8335, 0.0574], ["Ga", 0.4989, 0.3323, 0.0556], ["Ga", 0.6668, 0.6675, 0.0563], ["Ga", 0.8335, 0.0008, 0.0567], ["Ga", 0.6683, 0.168, 0.0567], ["Ga", 0.8332, 0.4999, 0.0567], ["Ga", 0.9988, 0.8332, 0.0566], ["Ga", 0.9999, 0.3334, 0.0564], ["N", 0.0, 0.5, 0.0705], ["N", 0.1667, 0.8333, 0.0705], ["N", 0.0, 0.0, 0.0705], ["N", 0.1667, 0.3333, 0.0705], ["N", 0.3333, 0.6667, 0.0705], ["N", 0.3333, 0.1667, 0.0705], ["N", 0.5, 0.5, 0.0705], ["N", 0.6667, 0.8333, 0.0705], ["N", 0.5, 0.0, 0.0705], ["N", 0.6667, 0.3333, 0.0705], ["N", 0.8333, 0.6667, 0.0705], ["N", 0.8333, 0.1667, 0.0705], ["Ga", 0.0, 0.5, 0.1131], ["Ga", 0.1667, 0.8333, 0.1131], ["Ga", 0.0, 0.0, 0.1131], ["Ga", 0.1667, 0.3333, 0.1131], ["Ga", 0.3333, 0.6667, 0.1131], ["Ga", 0.3333, 0.1667, 0.1131], ["Ga", 0.5, 0.5, 0.1131], ["Ga", 0.6667, 0.8333, 0.1131], ["Ga", 0.5, 0.0, 0.1131], ["Ga", 0.6667, 0.3333, 0.1131], ["Ga", 0.8333, 0.6667, 0.1131], ["Ga", 0.8333, 0.1667, 0.1131], ["N", 0.1667, 0.6667, 0.1271], ["N", 0.3333, 1.0, 0.1271], ["N", 0.1667, 0.1667, 0.1271], ["N", 0.3333, 0.5, 0.1271], ["N", 0.5, 0.8333, 0.1271], ["N", 0.5, 0.3333, 0.1271], ["N", 0.6667, 0.6667, 0.1271], ["N", 0.8333, 1.0, 0.1271], ["N", 0.6667, 0.1667, 0.1271], ["N", 0.8333, 0.5, 0.1271], ["N", 0.0, 0.8333, 0.1271], ["N", 1.0, 0.3333, 0.1271], ["Ga", 0.1667, 0.6667, 0.1697], ["Ga", 0.3333, 1.0, 0.1697], ["Ga", 0.1667, 0.1667, 0.1697], ["Ga", 0.3333, 0.5, 0.1697], ["Ga", 0.5, 0.8333, 0.1697], ["Ga", 0.5, 0.3333, 0.1697], ["Ga", 0.6667, 0.6667, 0.1697], ["Ga", 0.8333, 1.0, 0.1697], ["Ga", 0.6667, 0.1667, 0.1697], ["Ga", 0.8333, 0.5, 0.1697], ["Ga", 0.0, 0.8333, 0.1697], ["Ga", 1.0, 0.3333, 0.1697], ["N", 0.0, 0.5, 0.1837], ["N", 0.1667, 0.8333, 0.1837], ["N", 0.0, 0.0, 0.1837], ["N", 0.1667, 0.3333, 0.1837], ["N", 0.3333, 0.6667, 0.1837], ["N", 0.3333, 0.1667, 0.1837], ["N", 0.5, 0.5, 0.1837], ["N", 0.6667, 0.8333, 0.1837], ["N", 0.5, 0.0, 0.1837], ["N", 0.6667, 0.3333, 0.1837], ["N", 0.8333, 0.6667, 0.1837], ["N", 0.8333, 0.1667, 0.1837], ["Ga", 0.0, 0.5, 0.2263], ["Ga", 0.1667, 0.8333, 0.2263], ["Ga", 0.0, 0.0, 0.2263], ["Ga", 0.1667, 0.3333, 0.2263], ["Ga", 0.3333, 0.6667, 0.2263], ["Ga", 0.3333, 0.1667, 0.2263], ["Ga", 0.5, 0.5, 0.2263], ["Ga", 0.6667, 0.8333, 0.2263], ["Ga", 0.5, 0.0, 0.2263], ["Ga", 0.6667, 0.3333, 0.2263], ["Ga", 0.8333, 0.6667, 0.2263], ["Ga", 0.8333, 0.1667, 0.2263], ["N", 0.1667, 0.6667, 0.2402], ["N", 0.3333, 1.0, 0.2402], ["N", 0.1667, 0.1667, 0.2402], ["N", 0.3333, 0.5, 0.2402], ["N", 0.5, 0.8333, 0.2402], ["N", 0.5, 0.3333, 0.2402], ["N", 0.6667, 0.6667, 0.2402], ["N", 0.8333, 1.0, 0.2402], ["N", 0.6667, 0.1667, 0.2402], ["N", 0.8333, 0.5, 0.2402], ["N", 0.0, 0.8333, 0.2402], ["N", 1.0, 0.3333, 0.2402], ["H", 0.3333, 1.0, 0.2624], ["H", 0.1667, 0.1667, 0.2624], ["H", 0.3333, 0.5, 0.2624], ["H", 0.5, 0.8333, 0.2624], ["H", 0.6667, 0.6667, 0.2624], ["H", 0.6667, 0.1667, 0.2624], ["H", 0.8333, 0.5, 0.2624], ["H", 0.0, 0.8333, 0.2624], ["H", 1.0, 0.3333, 0.2624], ["O", 0.3306, 0.6869, 0.6507], ["O", 0.3556, 0.694, 0.9624], ["Nb", 0.6332, 0.0853, 0.8124], ["O", 0.122, 0.1506, 0.8656], ["Nb", 0.6743, 0.1575, 0.6769], ["O", 0.4611, 0.7683, 0.7585], ["Y", 0.9333, 0.7811, 0.7295], ["O", 0.1867, 0.3971, 0.9613], ["Y", 0.2151, 0.1565, 0.9077], ["Nb", 0.8317, 0.0261, 0.9292], ["Nb", 0.4897, 0.8549, 0.9405], ["Y", 0.0548, 0.3427, 0.6803], ["O", 0.2872, 0.4823, 0.8253], ["O", 0.7872, 0.8747, 0.7589], ["O", 0.9045, 0.6508, 0.9101], ["O", 0.3628, 0.1808, 0.6508], ["O", 0.3171, 0.226, 0.7084], ["Nb", 0.3042, 0.5893, 0.7279], ["O", 0.9531, 0.6356, 0.7045], ["O", 0.3367, 0.1656, 0.954], ["O", 0.4074, 0.7874, 0.8653], ["O", 0.8386, 0.0645, 0.8835], ["O", 0.5505, 0.0231, 0.6507], ["O", 0.9733, 0.4757, 0.9598], ["Y", 0.9051, 0.458, 0.7359], ["O", 0.9763, 0.1128, 0.6995], ["O", 0.3423, 0.7709, 0.7095], ["O", 0.6565, 0.3771, 0.904], ["O", 0.8397, 0.156, 0.653], ["O", 0.5271, 0.5065, 0.653], ["O", 0.4877, 0.7038, 0.9158], ["O", 0.1133, 0.5202, 0.7175], ["O", 0.9781, 0.8072, 0.8152], ["O", 0.8072, 0.828, 0.8539], ["Nb", 0.9665, 0.8171, 0.9384], ["O", 0.1129, 0.6034, 0.8122], ["O", 0.0463, 0.368, 0.8604], ["Nb", 0.6025, 0.7179, 0.7574], ["O", 0.8429, 0.2742, 0.7055], ["O", 0.67, 0.8426, 0.6495], ["O", 0.6434, 0.5711, 0.7634], ["O", 0.0262, 0.195, 0.9202], ["O", 0.9619, 0.3151, 0.7628], ["O", 0.5442, 0.4288, 0.8216], ["Y", 0.9613, 0.7789, 0.8672], ["O", 0.5264, 0.6498, 0.7199], ["Y", 0.5033, 0.1601, 0.9302], ["Y", 0.5052, 0.3292, 0.6806], ["O", 0.0325, 0.4968, 0.6531], ["O", 0.866, 0.1775, 0.9595], ["Y", 0.7038, 0.3805, 0.8422], ["O", 0.4688, 0.0274, 0.8381], ["O", 0.11, 0.8288, 0.9613], ["O", 0.6857, 0.9992, 0.7025], ["O", 0.886, 0.3716, 0.9114], ["O", 0.8225, 0.6367, 0.96], ["O", 0.675, 0.3136, 0.6546], ["Nb", 0.3639, 0.5225, 0.933], ["O", 0.1823, 0.5081, 0.9126], ["O", 0.5806, 0.2304, 0.8003], ["Y", 0.8295, 0.8971, 0.8104], ["O", 0.5954, 0.7097, 0.8024], ["O", 0.7984, 0.8183, 0.6991], ["Nb", 0.8219, 0.9635, 0.6767], ["O", 0.3356, 0.0219, 0.7552], ["Y", 0.6389, 0.8412, 0.8751], ["Nb", 0.0309, 0.3679, 0.9331], ["Y", 0.1504, 0.6948, 0.6787], ["Nb", 0.3596, 0.9307, 0.8709], ["Y", 0.1939, 0.5899, 0.8543], ["O", 0.6654, 0.9478, 0.8293], ["O", 0.5384, 0.145, 0.7028], ["Nb", 0.9665, 0.6355, 0.8046], ["O", 0.4782, 0.5165, 0.9617], ["O", 0.1223, 0.9669, 0.7179], ["Nb", 0.2529, 0.1252, 0.7435], ["O", 0.1056, 0.141, 0.7621], ["O", 0.3506, 0.3864, 0.9097], ["O", 0.771, 0.2255, 0.8349], ["O", 0.3984, 0.2917, 0.7669], ["O", 0.9757, 0.6625, 0.7637], ["O", 0.6738, 0.3368, 0.9595], ["O", 0.3741, 0.1038, 0.8894], ["Y", 0.1621, 0.0745, 0.6736], ["O", 0.6697, 0.3586, 0.7413], ["O", 0.3935, 0.9091, 0.9135], ["Y", 0.49, 0.6664, 0.6728], ["Y", 0.8562, 0.1195, 0.7402], ["O", 0.1587, 0.8664, 0.6529], ["Nb", 0.4815, 0.5541, 0.8267], ["Y", 0.1294, 0.3262, 0.7876], ["O", 0.6517, 0.9953, 0.9159], ["Y", 0.4786, 0.9627, 0.7354], ["O", 0.5295, 0.612, 0.863], ["O", 0.2907, 0.4895, 0.7613], ["O", 0.9566, 0.9693, 0.9603], ["O", 0.9599, 0.9709, 0.6491], ["O", 0.1776, 0.8019, 0.8622], ["O", 0.4954, 0.0071, 0.9637], ["Nb", 0.9783, 0.1806, 0.8566], ["O", 0.8951, 0.5729, 0.8482], ["O", 0.6613, 0.0584, 0.7714], ["O", 0.6648, 0.8884, 0.9617], ["O", 0.2996, 0.4848, 0.6955], ["Nb", 0.8015, 0.4697, 0.9296], ["O", 0.8097, 0.8545, 0.9172], ["O", 0.7881, 0.4721, 0.798], ["Nb", 0.5901, 0.3734, 0.7747], ["O", 0.076, 0.9221, 0.9068], ["O", 0.1578, 0.2712, 0.6511], ["O", 0.9638, 0.1312, 0.8164]]}, "structure_after_r2scan": {"lattice_angstrom": [[9.567, 5.524, 0.0], [-9.567, 5.524, 0.0], [0.0, 0.0, 45.91]], "sites_fractional": [["Ga", 0.0064, 0.4975, 0.6135], ["Ga", 0.1681, 0.8379, 0.6133], ["Ga", 0.9946, 0.9965, 0.609], ["Ga", 0.1676, 0.3229, 0.613], ["Ga", 0.3293, 0.6667, 0.612], ["Ga", 0.3385, 0.1651, 0.6114], ["Ga", 0.5009, 0.4949, 0.6131], ["Ga", 0.6656, 0.8344, 0.6091], ["Ga", 0.5031, 0.997, 0.6114], ["Ga", 0.6672, 0.3269, 0.614], ["Ga", 0.8341, 0.6649, 0.6047], ["Ga", 0.8346, 0.1643, 0.612], ["N", 0.164, 0.6686, 0.5978], ["N", 0.3368, 0.9982, 0.5977], ["N", 0.1682, 0.1585, 0.5967], ["N", 0.3336, 0.4968, 0.599], ["N", 0.4978, 0.8301, 0.5964], ["N", 0.5056, 0.3332, 0.5979], ["N", 0.6658, 0.6643, 0.5973], ["N", 0.8313, 0.9997, 0.5958], ["N", 0.6698, 0.1668, 0.5974], ["N", 0.8344, 0.4957, 0.5995], ["N", 1.0, 0.8317, 0.5964], ["N", 0.0026, 0.3304, 0.598], ["Ga", 0.1664, 0.6673, 0.5555], ["Ga", 0.3339, 0.9997, 0.5552], ["Ga", 0.1676, 0.1665, 0.5547], ["Ga", 0.3329, 0.4995, 0.5559], ["Ga", 0.4987, 0.8331, 0.5545], ["Ga", 0.501, 0.3334, 0.5553], ["Ga", 0.6647, 0.666, 0.5541], ["Ga", 0.8331, 0.001, 0.554], ["Ga", 0.6672, 0.1667, 0.5551], ["Ga", 0.8335, 0.4969, 0.555], ["Ga", 0.0021, 0.8346, 0.5538], ["Ga", 0.0006, 0.3327, 0.5556], ["N", 0.0, 0.5, 0.5406], ["N", 0.1667, 0.8333, 0.5406], ["N", 0.0, 0.0, 0.5406], ["N", 0.1667, 0.3333, 0.5406], ["N", 0.3333, 0.6667, 0.5406], ["N", 0.3333, 0.1667, 0.5406], ["N", 0.5, 0.5, 0.5406], ["N", 0.6667, 0.8333, 0.5406], ["N", 0.5, 0.0, 0.5406], ["N", 0.6667, 0.3333, 0.5406], ["N", 0.8333, 0.6667, 0.5406], ["N", 0.8333, 0.1667, 0.5406], ["Ga", 0.0, 0.5, 0.498], ["Ga", 0.1667, 0.8333, 0.498], ["Ga", 0.0, 0.0, 0.498], ["Ga", 0.1667, 0.3333, 0.498], ["Ga", 0.3333, 0.6667, 0.498], ["Ga", 0.3333, 0.1667, 0.498], ["Ga", 0.5, 0.5, 0.498], ["Ga", 0.6667, 0.8333, 0.498], ["Ga", 0.5, 0.0, 0.498], ["Ga", 0.6667, 0.3333, 0.498], ["Ga", 0.8333, 0.6667, 0.498], ["Ga", 0.8333, 0.1667, 0.498], ["N", 0.1667, 0.6667, 0.4841], ["N", 0.3333, 1.0, 0.4841], ["N", 0.1667, 0.1667, 0.4841], ["N", 0.3333, 0.5, 0.4841], ["N", 0.5, 0.8333, 0.4841], ["N", 0.5, 0.3333, 0.4841], ["N", 0.6667, 0.6667, 0.4841], ["N", 0.8333, 1.0, 0.4841], ["N", 0.6667, 0.1667, 0.4841], ["N", 0.8333, 0.5, 0.4841], ["N", 0.0, 0.8333, 0.4841], ["N", 1.0, 0.3333, 0.4841], ["Ga", 0.1667, 0.6667, 0.4414], ["Ga", 0.3333, 1.0, 0.4414], ["Ga", 0.1667, 0.1667, 0.4414], ["Ga", 0.3333, 0.5, 0.4414], ["Ga", 0.5, 0.8333, 0.4414], ["Ga", 0.5, 0.3333, 0.4414], ["Ga", 0.6667, 0.6667, 0.4414], ["Ga", 0.8333, 1.0, 0.4414], ["Ga", 0.6667, 0.1667, 0.4414], ["Ga", 0.8333, 0.5, 0.4414], ["Ga", 0.0, 0.8333, 0.4414], ["Ga", 1.0, 0.3333, 0.4414], ["N", 0.0, 0.5, 0.4275], ["N", 0.1667, 0.8333, 0.4275], ["N", 0.0, 0.0, 0.4275], ["N", 0.1667, 0.3333, 0.4275], ["N", 0.3333, 0.6667, 0.4275], ["N", 0.3333, 0.1667, 0.4275], ["N", 0.5, 0.5, 0.4275], ["N", 0.6667, 0.8333, 0.4275], ["N", 0.5, 0.0, 0.4275], ["N", 0.6667, 0.3333, 0.4275], ["N", 0.8333, 0.6667, 0.4275], ["N", 0.8333, 0.1667, 0.4275], ["Ga", 0.0, 0.5, 0.3849], ["Ga", 0.1667, 0.8333, 0.3849], ["Ga", 0.0, 0.0, 0.3849], ["Ga", 0.1667, 0.3333, 0.3849], ["Ga", 0.3333, 0.6667, 0.3849], ["Ga", 0.3333, 0.1667, 0.3849], ["Ga", 0.5, 0.5, 0.3849], ["Ga", 0.6667, 0.8333, 0.3849], ["Ga", 0.5, 0.0, 0.3849], ["Ga", 0.6667, 0.3333, 0.3849], ["Ga", 0.8333, 0.6667, 0.3849], ["Ga", 0.8333, 0.1667, 0.3849], ["N", 0.1667, 0.6667, 0.3709], ["N", 0.3333, 1.0, 0.3709], ["N", 0.1667, 0.1667, 0.3709], ["N", 0.3333, 0.5, 0.3709], ["N", 0.5, 0.8333, 0.3709], ["N", 0.5, 0.3333, 0.3709], ["N", 0.6667, 0.6667, 0.3709], ["N", 0.8333, 1.0, 0.3709], ["N", 0.6667, 0.1667, 0.3709], ["N", 0.8333, 0.5, 0.3709], ["N", 0.0, 0.8333, 0.3709], ["N", 1.0, 0.3333, 0.3709], ["H", 0.3333, 1.0, 0.3487], ["H", 0.1667, 0.1667, 0.3487], ["H", 0.3333, 0.5, 0.3487], ["H", 0.5, 0.8333, 0.3487], ["H", 0.6667, 0.6667, 0.3487], ["H", 0.6667, 0.1667, 0.3487], ["H", 0.8333, 0.5, 0.3487], ["H", 0.0, 0.8333, 0.3487], ["H", 1.0, 0.3333, 0.3487], ["Ga", 0.9977, 0.4989, 0.9992], ["Ga", 0.1625, 0.834, 0.0001], ["Ga", 0.9966, 0.9997, 0.9999], ["Ga", 0.1703, 0.3405, 0.0001], ["Ga", 0.3337, 0.6677, 0.0021], ["Ga", 0.3344, 0.1671, 0.9946], ["Ga", 0.4998, 0.5023, 0.0005], ["Ga", 0.6681, 0.8399, 0.9997], ["Ga", 0.4996, 0.0018, 0.003], ["Ga", 0.6685, 0.3354, 0.9995], ["Ga", 0.8305, 0.6628, 0.0002], ["Ga", 0.8363, 0.1691, 0.9989], ["N", 0.1642, 0.667, 0.0131], ["N", 0.3296, 0.002, 0.0133], ["N", 0.1686, 0.1689, 0.0111], ["N", 0.3348, 0.5025, 0.0153], ["N", 0.5005, 0.8348, 0.0153], ["N", 0.4989, 0.3325, 0.0123], ["N", 0.6673, 0.6707, 0.0131], ["N", 0.8343, 0.0038, 0.0143], ["N", 0.6703, 0.17, 0.0137], ["N", 0.8332, 0.4993, 0.0143], ["N", 0.9955, 0.8329, 0.0144], ["N", 0.0015, 0.3353, 0.0138], ["Ga", 0.1658, 0.6665, 0.0562], ["Ga", 0.3321, 0.0009, 0.0561], ["Ga", 0.1678, 0.167, 0.0552], ["Ga", 0.3335, 0.5001, 0.0571], ["Ga", 0.5006, 0.8334, 0.0572], ["Ga", 0.4993, 0.3323, 0.0555], ["Ga", 0.667, 0.6676, 0.0561], ["Ga", 0.8335, 0.0007, 0.0565], ["Ga", 0.6683, 0.1679, 0.0564], ["Ga", 0.8334, 0.4998, 0.0566], ["Ga", 0.999, 0.8332, 0.0566], ["Ga", 0.0001, 0.3335, 0.0562], ["N", 0.0, 0.5, 0.0705], ["N", 0.1667, 0.8333, 0.0705], ["N", 0.0, 0.0, 0.0705], ["N", 0.1667, 0.3333, 0.0705], ["N", 0.3333, 0.6667, 0.0705], ["N", 0.3333, 0.1667, 0.0705], ["N", 0.5, 0.5, 0.0705], ["N", 0.6667, 0.8333, 0.0705], ["N", 0.5, 0.0, 0.0705], ["N", 0.6667, 0.3333, 0.0705], ["N", 0.8333, 0.6667, 0.0705], ["N", 0.8333, 0.1667, 0.0705], ["Ga", 0.0, 0.5, 0.1131], ["Ga", 0.1667, 0.8333, 0.1131], ["Ga", 0.0, 0.0, 0.1131], ["Ga", 0.1667, 0.3333, 0.1131], ["Ga", 0.3333, 0.6667, 0.1131], ["Ga", 0.3333, 0.1667, 0.1131], ["Ga", 0.5, 0.5, 0.1131], ["Ga", 0.6667, 0.8333, 0.1131], ["Ga", 0.5, 0.0, 0.1131], ["Ga", 0.6667, 0.3333, 0.1131], ["Ga", 0.8333, 0.6667, 0.1131], ["Ga", 0.8333, 0.1667, 0.1131], ["N", 0.1667, 0.6667, 0.1271], ["N", 0.3333, 1.0, 0.1271], ["N", 0.1667, 0.1667, 0.1271], ["N", 0.3333, 0.5, 0.1271], ["N", 0.5, 0.8333, 0.1271], ["N", 0.5, 0.3333, 0.1271], ["N", 0.6667, 0.6667, 0.1271], ["N", 0.8333, 1.0, 0.1271], ["N", 0.6667, 0.1667, 0.1271], ["N", 0.8333, 0.5, 0.1271], ["N", 0.0, 0.8333, 0.1271], ["N", 1.0, 0.3333, 0.1271], ["Ga", 0.1667, 0.6667, 0.1697], ["Ga", 0.3333, 1.0, 0.1697], ["Ga", 0.1667, 0.1667, 0.1697], ["Ga", 0.3333, 0.5, 0.1697], ["Ga", 0.5, 0.8333, 0.1697], ["Ga", 0.5, 0.3333, 0.1697], ["Ga", 0.6667, 0.6667, 0.1697], ["Ga", 0.8333, 1.0, 0.1697], ["Ga", 0.6667, 0.1667, 0.1697], ["Ga", 0.8333, 0.5, 0.1697], ["Ga", 0.0, 0.8333, 0.1697], ["Ga", 1.0, 0.3333, 0.1697], ["N", 0.0, 0.5, 0.1837], ["N", 0.1667, 0.8333, 0.1837], ["N", 0.0, 0.0, 0.1837], ["N", 0.1667, 0.3333, 0.1837], ["N", 0.3333, 0.6667, 0.1837], ["N", 0.3333, 0.1667, 0.1837], ["N", 0.5, 0.5, 0.1837], ["N", 0.6667, 0.8333, 0.1837], ["N", 0.5, 0.0, 0.1837], ["N", 0.6667, 0.3333, 0.1837], ["N", 0.8333, 0.6667, 0.1837], ["N", 0.8333, 0.1667, 0.1837], ["Ga", 0.0, 0.5, 0.2263], ["Ga", 0.1667, 0.8333, 0.2263], ["Ga", 0.0, 0.0, 0.2263], ["Ga", 0.1667, 0.3333, 0.2263], ["Ga", 0.3333, 0.6667, 0.2263], ["Ga", 0.3333, 0.1667, 0.2263], ["Ga", 0.5, 0.5, 0.2263], ["Ga", 0.6667, 0.8333, 0.2263], ["Ga", 0.5, 0.0, 0.2263], ["Ga", 0.6667, 0.3333, 0.2263], ["Ga", 0.8333, 0.6667, 0.2263], ["Ga", 0.8333, 0.1667, 0.2263], ["N", 0.1667, 0.6667, 0.2402], ["N", 0.3333, 1.0, 0.2402], ["N", 0.1667, 0.1667, 0.2402], ["N", 0.3333, 0.5, 0.2402], ["N", 0.5, 0.8333, 0.2402], ["N", 0.5, 0.3333, 0.2402], ["N", 0.6667, 0.6667, 0.2402], ["N", 0.8333, 1.0, 0.2402], ["N", 0.6667, 0.1667, 0.2402], ["N", 0.8333, 0.5, 0.2402], ["N", 0.0, 0.8333, 0.2402], ["N", 1.0, 0.3333, 0.2402], ["H", 0.3333, 1.0, 0.2624], ["H", 0.1667, 0.1667, 0.2624], ["H", 0.3333, 0.5, 0.2624], ["H", 0.5, 0.8333, 0.2624], ["H", 0.6667, 0.6667, 0.2624], ["H", 0.6667, 0.1667, 0.2624], ["H", 0.8333, 0.5, 0.2624], ["H", 0.0, 0.8333, 0.2624], ["H", 1.0, 0.3333, 0.2624], ["O", 0.3283, 0.6851, 0.6512], ["O", 0.3555, 0.6852, 0.962], ["Nb", 0.6261, 0.0846, 0.8117], ["O", 0.1316, 0.13, 0.8664], ["Nb", 0.6638, 0.1456, 0.6776], ["O", 0.4422, 0.7605, 0.7611], ["Y", 0.9206, 0.7742, 0.7298], ["O", 0.1897, 0.3939, 0.9607], ["Y", 0.2236, 0.15, 0.9097], ["Nb", 0.83, 0.0228, 0.929], ["Nb", 0.4846, 0.8457, 0.9395], ["Y", 0.0477, 0.3395, 0.6803], ["O", 0.3014, 0.5059, 0.8273], ["O", 0.7787, 0.8662, 0.7579], ["O", 0.9056, 0.649, 0.9097], ["O", 0.3542, 0.1758, 0.6511], ["O", 0.3034, 0.2181, 0.7086], ["Nb", 0.2912, 0.5881, 0.7288], ["O", 0.9422, 0.6323, 0.7039], ["O", 0.3443, 0.1627, 0.9538], ["O", 0.407, 0.7826, 0.8645], ["O", 0.8364, 0.0767, 0.886], ["O", 0.5407, 0.0175, 0.6505], ["O", 0.9754, 0.4736, 0.9589], ["Y", 0.8882, 0.4496, 0.7341], ["O", 0.9694, 0.1095, 0.6984], ["O", 0.3216, 0.7705, 0.7127], ["O", 0.666, 0.3729, 0.9028], ["O", 0.8308, 0.151, 0.6526], ["O", 0.5206, 0.4995, 0.6534], ["O", 0.4891, 0.6974, 0.915], ["O", 0.0996, 0.5145, 0.7166], ["O", 0.959, 0.7883, 0.8143], ["O", 0.8504, 0.8898, 0.8543], ["Nb", 0.9726, 0.8155, 0.9386], ["O", 0.0753, 0.558, 0.8133], ["O", 0.0564, 0.3452, 0.8572], ["Nb", 0.5883, 0.7176, 0.7588], ["O", 0.8324, 0.2671, 0.7048], ["O", 0.6625, 0.8365, 0.649], ["O", 0.6014, 0.5577, 0.7652], ["O", 0.0329, 0.1916, 0.9197], ["O", 0.9394, 0.3119, 0.7631], ["O", 0.5217, 0.4113, 0.8218], ["Y", 0.9617, 0.7825, 0.8663], ["O", 0.5141, 0.6576, 0.7208], ["Y", 0.5138, 0.1566, 0.9303], ["Y", 0.4963, 0.3202, 0.6817], ["O", 0.0276, 0.4947, 0.6529], ["O", 0.868, 0.1766, 0.9587], ["Y", 0.6823, 0.3794, 0.8472], ["O", 0.4615, 0.0214, 0.8377], ["O", 0.1172, 0.8276, 0.961], ["O", 0.6807, 0.9925, 0.7013], ["O", 0.8972, 0.3756, 0.91], ["O", 0.8283, 0.6377, 0.9597], ["O", 0.6659, 0.3055, 0.6552], ["Nb", 0.368, 0.5177, 0.9326], ["O", 0.1857, 0.5013, 0.911], ["O", 0.551, 0.2009, 0.7932], ["Y", 0.8355, 0.9045, 0.8085], ["O", 0.6026, 0.7184, 0.8044], ["O", 0.7905, 0.8095, 0.6976], ["Nb", 0.8145, 0.958, 0.6763], ["O", 0.3062, 0.0122, 0.7557], ["Y", 0.6477, 0.852, 0.8741], ["Nb", 0.0358, 0.3629, 0.9324], ["Y", 0.1411, 0.6917, 0.6794], ["Nb", 0.3542, 0.9204, 0.8705], ["Y", 0.1853, 0.5764, 0.8556], ["O", 0.6707, 0.9574, 0.8297], ["O", 0.5275, 0.1334, 0.7036], ["Nb", 0.94, 0.6108, 0.805], ["O", 0.4825, 0.511, 0.9611], ["O", 0.1042, 0.9598, 0.7175], ["Nb", 0.2296, 0.1219, 0.7441], ["O", 0.0768, 0.1365, 0.7608], ["O", 0.3546, 0.3823, 0.9088], ["O", 0.7526, 0.238, 0.8323], ["O", 0.3762, 0.283, 0.7664], ["O", 0.9537, 0.6431, 0.7643], ["O", 0.6783, 0.3365, 0.9589], ["O", 0.3832, 0.0989, 0.8902], ["Y", 0.1527, 0.0679, 0.6738], ["O", 0.652, 0.3687, 0.7395], ["O", 0.3815, 0.8891, 0.9131], ["Y", 0.4848, 0.6595, 0.6735], ["Y", 0.8551, 0.1155, 0.7404], ["O", 0.1518, 0.8614, 0.6524], ["Nb", 0.4911, 0.56, 0.8278], ["Y", 0.1013, 0.3438, 0.792], ["O", 0.6443, 0.9892, 0.9154], ["Y", 0.4582, 0.9603, 0.7387], ["O", 0.5722, 0.6262, 0.8625], ["O", 0.26, 0.4818, 0.7619], ["O", 0.9623, 0.9685, 0.9597], ["O", 0.9537, 0.9676, 0.6484], ["O", 0.1718, 0.7919, 0.8605], ["O", 0.4946, 0.9996, 0.9633], ["Nb", 0.9856, 0.1555, 0.8579], ["O", 0.8736, 0.5688, 0.8492], ["O", 0.656, 0.0468, 0.7713], ["O", 0.6665, 0.8838, 0.9606], ["O", 0.2916, 0.4847, 0.6962], ["Nb", 0.8105, 0.4696, 0.9293], ["O", 0.8162, 0.8576, 0.9156], ["O", 0.7571, 0.459, 0.7994], ["Nb", 0.5676, 0.3602, 0.7744], ["O", 0.082, 0.915, 0.9067], ["O", 0.1504, 0.2693, 0.6508], ["O", 0.967, 0.1313, 0.8166]]}, "definitions": "The barrier for holes is the channel's valence edge less the insulator's, and that for electrons is the insulator's conduction edge less the channel's. By our own rule, the glass's valence edge passes over one filled level for every 20 anions, which in oxides usually puts it 0.2 to 0.7 eV under the highest, and with nitrogen can put it further. Its conduction edge passes over up to as many empty levels that are spread over fewer than ten atoms.", "run_times": ["r²SCAN and HSE06 on the channel's crystal (4 atoms): 11 s on 16 vCPUs (Intel Xeon).", "melt, quench and vibrations of the glass with PET-MAD, 6 runs (96 atoms): 883 to 2,058 s each on 4 vCPUs (AMD EPYC, Intel Xeon).", "r²SCAN relaxation of the glass in the DFT code, 6 runs (96 atoms): 120 to 1,867 s each on 16 vCPUs (AMD EPYC, Intel Xeon).", "levels of the glass in the DFT code, once with HSE06 and twice with dielectric-dependent PBE0, 6 runs (96 atoms): 196 to 707 s each on 16 vCPUs (AMD EPYC, Intel Xeon).", "melt and quench of the insulator on the channel with PET-MAD, 10 runs (279 atoms): 805 to 2,415 s each on 16 vCPUs (AMD EPYC, Intel Xeon).", "r²SCAN relaxation of the stack in the DFT code, 10 runs (369 atoms): 397 to 847 s each on 16 vCPUs (AMD EPYC, Intel Xeon)."]}